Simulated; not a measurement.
{"formula": "Y7Rh2Pd2", "space_group": "Imm2", "property": "magnetic ground state among collinear orders", "method": {"name": "r²SCAN", "program": "dft", "known_error": "On metals with no moment on V to Ni or in an f shell in our tests, it told rightly whether a magnet has a net moment or is an antiferromagnet in 4 of 7, gave moments to 7 of 18 that have no magnetic order, and made weak magnets' moments several times too large. Its competing phases and elements may have used any of our builds. Put on one zero, their energies agreed within 0.13 meV per atom in nine of ten, but about one magnetic run in fifty ended in another state."}, "notes": ["The moments are spins alone, and a site's is that within a sphere whose radius is about 0.4 of its atom's shortest bond.", "A label such as Y1 counts that element's sites, in the structure's order.", "The polarisation is averaged over about 0.1 eV.", "r²SCAN can give a metal moments that are too large, or that the real one lacks, and can choose the wrong order."], "caution": "Some of these results are doubtful; see the notes after them.", "structure": {"cell": {"a": 3.839, "b": 15.24, "c": 9.413}, "sites": [["Y", "2a", 0, 0, 0], ["Y", "4d", 0, 0.1171, 0.3894], ["Y", "4d", 0, 0.3091, 0.5976], ["Y", "4d", 0, 0.3726, 0.2365], ["Rh", "4d", 0, 0.2392, 0.8914], ["Pd", "2a", 0, 0, 0.635], ["Pd", "2b", 0, 0.5, 0.7265]], "relaxed_in": "r²SCAN", "starting_structure": "a calculated one from the Alexandria database"}, "values": {"magnetic_order": "ferromagnetic", "kind_of_order_is_decided_in_this_method": false, "net_moment_μB_per_formula_unit": 0.85, "magnetisation_T": 0.036, "site_moments_μB": {"Y1": 0.14, "Pd2": 0.05}, "spin_polarisation_at_fermi_level_percent": 10, "list_of_orders": [{"order": "parallel spins", "energy_meV_per_magnetic_atom": 0}, {"order": "no moments", "energy_meV_per_magnetic_atom": 31}]}, "ground_state": {"method": "r²SCAN", "program": "dft", "energy_above_hull_meV_per_atom": 49}, "notes_on_the_results": {"notes": ["By their coarse meshes of k-points, the list's energies can be several meV off.", "The magnetic order is undecided, since a rougher run with opposed spins, which are slight within the atomic spheres, ended near or below parallel spins and wasn't followed up. The values are for the lowest of the other states.", "No state is clearly lower than this one, of those found from five collinear starts. The list's distances and energies, per magnetic atom, are from rougher runs with fewer k-points, on the structure relaxed from parallel spins. With the two compared states relaxed and with the full k-points, the best other state lies 31 meV per magnetic atom higher. Most of the moment lies outside the spheres of the atoms that count as magnetic, so these energies aren't couplings between those atoms' spins. One rougher run, whose opposed spins are slight within the atomic spheres, ended 2.3 meV per magnetic atom above parallel spins, and isn't counted among the other states. So parallel spins may lead by less or not at all. The atoms that count as magnetic here are 1/7 of the Y."]}}